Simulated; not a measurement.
{"formula": "KAcTeSe", "space_group": "R3m", "property": "orbital make-up of the electronic states", "method": {"name": "r²SCAN+rVV10, with Löwdin's projections of the states", "program": "our DFT code", "known_error": "In our tests on 61 crystals, our DFT code and VASP agreed within 0.05 eV on a centre and 1 point on a share nine times in ten, but another choice of orbitals often changes a share by 10 to 60% of itself, and typically moves a centre by 0.1 eV, or by 0.3 for an early metal's d and 0.7 for a metal's p."}, "notes": ["Our DFT code projects the states on free atoms' orbitals, made orthogonal by Löwdin's method, and our own script averages over energy, so counts and shares are approximate.", "A shell's centre is the mean energy of the middle 80% of its filled states, over all its element's atoms, and its marks are the means around their 10% and 90% points. Its count includes its share of the bonds, so a formally empty shell has one too.", "Energies are from the valence-band top, and states are counted down to −12 eV, or −17 for K 3p, Ac 6d, Te 5s, Te 5p and Se 4p. A shell may have gaps between its marks, so its centre is a mean and needn't be a level. Weight in a distant band can pull a mark far out, and the centre too.", "The shares of the highest filled and the lowest empty state are means over any states that are degenerate with them. Those within 0.3 eV can differ, since a flatter band nearby can outweigh that state.", "The rest of the states lies in shells that aren't named, such as most elements' outer s, or in no orbital, as between the atoms. Most metals' empty p shells aren't projected on, so their neighbours' counts and shares take in part of that weight.", "The d shell of Ac is wide enough to take in part of the neighbours' states, so its weight in the filled states can be too high.", "The f shell of Ac is empty in the free atom, so its count is mixed in from other states, and its weight in the filled states depends much on the projection.", "These states are calculated without spin–orbit coupling, which would split Se 4p and Te 5p.", "The remaining notes are on the crystal's structure and ground state.", "The gap in r²SCAN+rVV10 is typically 20 to 30% too narrow, by our tests.", "With spin–orbit coupling a gap in r²SCAN+rVV10 is usually too narrow, so it needn't be nearer the real one than the gap without."], "structure": {"cell": {"a": 4.679, "c": 23.554}, "sites": [["K", "3a", 0, 0, 0], ["Ac", "3a", 0, 0, 0.4904], ["Te", "3a", 0, 0, 0.2393], ["Se", "3a", 0, 0, 0.7561]], "relaxed_in": "r²SCAN+rVV10", "starting_structure": "a calculated one from the Alexandria database"}, "values": {"filled_shells": {"K 3p": {"electrons_per_atom": 6.0, "centre_eV": -13.17, "lower_mark_eV": -13.2, "upper_mark_eV": -13.1}, "Ac 6d": {"electrons_per_atom": 1.8, "centre_eV": null, "lower_mark_eV": null, "upper_mark_eV": -0.7}, "Ac 5f": {"electrons_per_atom": 0.4, "centre_eV": -1.77, "lower_mark_eV": -9.6, "upper_mark_eV": -0.3}, "Te 5s": {"electrons_per_atom": 1.7, "centre_eV": -9.28, "lower_mark_eV": -9.7, "upper_mark_eV": -9.2}, "Te 5p": {"electrons_per_atom": 4.7, "centre_eV": -0.87, "lower_mark_eV": -2.0, "upper_mark_eV": -0.3}, "Se 4p": {"electrons_per_atom": 4.8, "centre_eV": -1.48, "lower_mark_eV": -2.2, "upper_mark_eV": -0.6}}, "shares_within_0.3_eV_of_the_valence_band_top_percent": {"Te 5p": 67, "Se 4p": 17, "Ac 5f": 7, "Ac 6d": 7, "the rest": 2}, "shares_within_0.3_eV_of_the_conduction_band_bottom_percent": {"Ac 6d": 75, "Se 4p": 5, "Te 5p": 3, "Ac 5f": 2, "the rest": 14}, "shares_of_the_highest_filled_state_percent": {"Te 5p": 68, "Se 4p": 18, "Ac 5f": 10, "Ac 6d": 3, "the rest": 1}, "shares_of_the_lowest_empty_state_percent": {"Ac 6d": 78, "Se 4p": 5, "Te 5p": 2, "the rest": 14}}, "ground_state": {"method": "r²SCAN+rVV10", "program": "our DFT code", "energy_above_hull_meV_per_atom": 10, "magnetic_order": "none"}, "notes_on_the_results": {"notes": ["Part of Ac 6d lies far down, among the s bands, which pull its lower mark down to −10.4 eV, and can pull its centre too, which comes out at −2.48 eV, so neither is given as a value.", "The highest energy at which K 3p holds most of the states is −13.12 eV, and the next band begins 1.60 eV above that."]}, "run_times": {"this_property": ["Our DFT code, r²SCAN+rVV10 single point with density of states (4 atoms, 7×7×7 k-mesh, 14×14×14 k-mesh for the density of states): 34 s on 16 vCPUs (Intel Xeon)."]}}